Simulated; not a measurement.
{"formula": "LaNiSb", "space_group": "P6_3/mmc", "property": "electric field gradients and quadrupole couplings", "method": {"name": "r²SCAN", "program": "our DFT code", "known_error": "In our tests on 74 crystals, 83 quadrupole couplings of various elements lay typically 10% from the measured ones, and within 25% four times in five, though small ones can be far off."}, "notes": ["The gradients are for atoms at rest. Vzz is the tensor's principal value of largest size. A coupling is the size of eQVzz/h, for the isotope's tabulated quadrupole moment Q (Stone, IAEA, INDC(NDS)-0833, 2021).", "Spin–orbit coupling is left out, which can move the gradients at and beside Sb. In our tests it moved some heavy elements' by next to nothing, and Bi's in Bi₂Se₃ by over half.", "The gradient at Ni is less sure than the known error says. In our repeats of gradients over 0.3 × 10²¹ V/m² that passed our other checks, our DFT code's and VASP's sizes differed by over a quarter at 17 of 48 sites of Ni and 12 of 44 of Ir, against 4% of all others."], "caution": "Some of these results are doubtful; see the notes after them.", "structure": {"cell": {"a": 4.396, "c": 8.54}, "sites": [["La", "2a", 0, 0, 0], ["Ni", "2c", "1/3", "2/3", 0.25], ["Sb", "2d", "1/3", "2/3", 0.75]], "relaxed_in": "r²SCAN", "starting_structure": "a calculated one from the Materials Project"}, "values": {"sites": {"La": {"Vzz_1e21_V_per_m2": -2.89, "asymmetry": 0.0, "isotope": "139La", "quadrupole_coupling_size_MHz": 14.4, "highest_NQR_line_MHz": 3.09}, "Ni": {"Vzz_1e21_V_per_m2": 5.14, "asymmetry": 0.0, "isotope": "61Ni", "quadrupole_coupling_size_MHz": 20.1, "highest_NQR_line_MHz": 10.1}, "Sb": {"Vzz_1e21_V_per_m2": -4.48, "asymmetry": 0.0, "Vzz_axis": "along c", "isotope": "121Sb", "quadrupole_coupling_size_MHz": 58.8, "highest_NQR_line_MHz": 17.7}}}, "ground_state": {"method": "r²SCAN", "program": "our DFT code", "energy_above_hull_meV_per_atom": 55, "magnetic_order": "none"}, "notes_on_the_results": {"notes": ["By Löwdin's projections, Sb's p orbital along the axis of Vzz holds 1.35 electrons, and the two across it 1.27 each on average. These counts move charge from anions to cations, so they compare only between sites with like neighbours, and to about 0.03 electron. In our tests an imbalance of under 0.2 electron followed the gradient poorly.", "At La and Ni, a coarser mesh of k-points may change the gradient by up to a quarter, or by 0.04 × 10²¹ V/m² where it is small."]}, "run_times": {"this_property": ["Our DFT code, r²SCAN single point with electric field gradients (6 atoms, 3,610 k-points): 9 s on 16 vCPUs (AMD EPYC).", "Our DFT code, r²SCAN single point with electric field gradients (6 atoms, 1,800 k-points): 18 s on 4 vCPUs (AMD EPYC).", "Our DFT code, r²SCAN single point (6 atoms, 726 k-points): 14 s on 4 vCPUs (AMD EPYC).", "Together these used 4.5 vCPU-minutes."]}}